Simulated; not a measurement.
{"what": "The passage of one Sn atom through graphene with a Stone–Wales defect.", "series": ["Metals through graphene with a Stone–Wales defect (the metal changes)", "Sn through openings in graphene (the opening changes)", "Sn through sheets with a Stone–Wales defect (the sheet changes)"], "method": "Plane-wave PAW DFT in our DFT code, with a smooth cutoff about 390 eV, Gaussian smearing of 0.05 eV, a dipole correction and a search for lower electronic states at each minimum and top. Structures, and every value that names no other method, are from r²SCAN+rVV10 on a shifted 2×2 k-mesh, at its own lattice constant. The values of HSE06+rVV10, rev-vdW-DF2, RPBE are single points at those structures, and not their own minima or saddles. HSE06's rVV10 has our DFT code's own fitted damping. RPBE has no dispersion. Each value under energies includes the change that r²SCAN+rVV10 gave on a shifted 4×4 k-mesh. The periodic cell is neutral, with one guest, and the sheet free-standing, with no substrate, metal film or field. Energies are static, with no zero-point or thermal terms, and with collinear spin and no spin–orbit coupling.", "search": "The learned potential PET-MAD-S 1.6 proposed the structures: it dropped the atom on up to ten spots of each face (or of one, where they're alike) and put it at 16 random places in the sheet, all within 2.5 Å of the defect's middle, and relaxed 10 ways through, of which 1 had its minima relaxed in DFT. The minima and tops given here were then relaxed in r²SCAN+rVV10, with every atom free and the cell fixed, the tops by a climbing elastic band. The atom was also dropped into the widest channel in r²SCAN+rVV10 itself. The path is the lowest over all those hops, which may be joined through copies by symmetry. Hops that looked far lower than the highest weren't climbed. No path was tried on which the atom stays behind in place of one of the sheet's, so a lower route may exist.", "lab_check": "The barriers are unchecked, as we found no measured one for a metal's passage through a known opening. Against related measurements, mostly on supported sheets or bulk crystals, r²SCAN+rVV10 missed two of our marks. Taking a top under the free atom's energy plus 0.3 eV as passable, it gave 4 of 5 reported outcomes (3 of them inferred with DFT's help), but not the only one that was blocked, Au at bilayer silica. For K on graphene it gave a binding 46% (0.46 eV) stronger, and a height just over 7% lower, than those on graphite, against marks of 25% and 7%. It met our marks on 6 bond lengths in graphene's holes (1.2% off on average; 4 are EXAFS fits of N-doped carbon powders) and on adatoms' sites and magnetism (5 of 6 right, but not Co's site).", "known_errors": "The search can miss a lower path or minimum. A second one, with other random starts and twice the effort, moved 5 of 58 random cases' barriers by over 0.1 eV: one down by 0.4 eV (53%), and four up by 8 to 14%. Another learned potential led DFT to a barrier over 0.1 eV lower in 2 of 27 (by 4 to 5%), and to such a deeper minimum in 1 of 28 (by 7% of its binding). Cells about twice as large moved 10 barriers by 0.05 eV on average (1.5% of their mean, but 45% of the smallest), and their binding energies by up to 7%, though the cases that depend most on the k-mesh weren't among them. In 4 cases VASP, on the same structures, differed by up to 0.02 eV in the barrier (at most 8%) and up to 0.13 eV in the binding energy (29% of that one).", "definitions": "A minimum counts if the guest has pulled none of the sheet's atoms from its place and lies within 3.3 Å of the defect's axis, or else only where no other was found. A landing is the lowest such one that an atom dropped from that side relaxed into, which can lie within the sheet, or at which the proposed paths stopped at over 0.5 Å from the middle on that side, if the way from there has the same top. A barrier is the path's top over that landing, so it leaves out the energy to get away again afterwards. The binding energy is the free atom's and the empty sheet's, less that of the deepest minimum that counts, which needn't lie on the path. A height is over the sheet's middle plane, as that lies about the atom. The solid metal is β-Sn.", "empty_sheet": {"cell": "C72", "unstrained_lattice_constant_A": 2.455, "faces_are_alike": true, "widest_straight_channel_radius_to_the_nuclei_A": 1.5, "buckling_A": 1.22, "cell_moment_muB": {"r²SCAN+rVV10": 0.0, "HSE06+rVV10": 0.0, "rev-vdW-DF2": 0.0, "RPBE": 0.0}, "work_function_of_the_upper_face_eV": 4.31, "about": "This is the lowest form that was found from starts near the plain cut. One whose atoms have hopped to other sites could be lower.", "largest_move_as_the_opening_relaxed_A": 0.65}, "free_atom_moment_muB": {"r²SCAN+rVV10": 2.0, "HSE06+rVV10": 2.0, "rev-vdW-DF2": 2.0, "RPBE": 2.0}, "energies": {"barrier_from_above_eV": {"r²SCAN+rVV10": 6.32, "HSE06+rVV10": 6.53, "rev-vdW-DF2": 6.5, "RPBE": 6.55}, "binding_energy_eV": {"r²SCAN+rVV10": 1.22, "HSE06+rVV10": 1.3, "rev-vdW-DF2": 1.37, "RPBE": 0.72}, "top_over_the_free_atom_eV": {"r²SCAN+rVV10": 5.11, "HSE06+rVV10": 5.23, "rev-vdW-DF2": 5.13, "RPBE": 5.83}, "deepest_minimum_over_the_solid_metal_eV": {"r²SCAN+rVV10": 2.17}, "top_over_the_solid_metal_eV": {"r²SCAN+rVV10": 8.5}, "deepest_minimum_over_an_adatom_on_the_perfect_sheet_eV": {"r²SCAN+rVV10": -0.76, "HSE06+rVV10": -0.84, "rev-vdW-DF2": -0.9, "RPBE": -0.75}, "top_over_an_adatom_on_the_perfect_sheet_eV": {"r²SCAN+rVV10": 5.57, "HSE06+rVV10": 5.68, "rev-vdW-DF2": 5.6, "RPBE": 5.8}}, "agreement": {"barrier_from_above": "The 4 functionals span 0.23 eV (4% of r²SCAN+rVV10's value), and agree on the sign.", "binding_energy": "The 4 functionals span 0.65 eV (53% of r²SCAN+rVV10's value), and agree on the sign.", "top_over_the_free_atom": "The 4 functionals span 0.72 eV (14% of r²SCAN+rVV10's value), and agree on the sign."}, "rates": {"about": "log₁₀ of the passages a second of an atom at the upper landing, by Arrhenius's law with an assumed, and not calculated, attempt frequency of 10¹³ per second. It leaves out getting away on the far side, and the atom's leaving by easier ways.", "at_100_C": {"r²SCAN+rVV10": -72.4, "HSE06+rVV10": -75.2, "rev-vdW-DF2": -74.8, "RPBE": -75.5, "spread_in_decades": 3.1}, "at_400_C": {"r²SCAN+rVV10": -34.3, "HSE06+rVV10": -35.9, "rev-vdW-DF2": -35.7, "RPBE": -36.0, "spread_in_decades": 1.7}}, "landing_from_above": {"height_A": 2.36, "nearest_neighbours_A": {"C": [2.29, 2.29]}, "guest_hirshfeld_moment_muB": 0.0, "guest_bader_charge_e": 0.77, "largest_move_of_a_sheet_atom_A": 0.33, "cell_moment_muB": {"r²SCAN+rVV10": 0.0, "HSE06+rVV10": 0.0, "rev-vdW-DF2": 0.0, "RPBE": 0.0}, "work_function_of_the_upper_face_eV": 3.96}, "top_of_the_path": {"height_A": -0.14, "nearest_neighbours_A": {"C": [1.94, 1.94, 2.08]}, "guest_hirshfeld_moment_muB": 0.0, "guest_bader_charge_e": 1.57, "sheet_bonds_opened": ["C–C from 1.47 to 3.30 Å", "C–C from 1.47 to 3.45 Å"], "largest_move_of_a_sheet_atom_A": 2.91, "cell_moment_muB": {"r²SCAN+rVV10": 0.0, "HSE06+rVV10": 0.0, "rev-vdW-DF2": 0.0, "RPBE": 0.0}, "work_function_of_the_upper_face_eV": 4.29, "energy_of_bending_the_sheet_alone_eV": 8.84}, "path": {"about": "From above to below, in r²SCAN+rVV10, without the finer mesh. Energies count from the landing from above, and the images' include the smearing's entropy.", "steps": [{"minimum_eV": 0.0, "height_A": 2.36, "nearest_neighbours_A": {"C": [2.29, 2.29]}}, {"hop": "climbed", "top_eV": 6.35, "images_height_A": [2.36, 2.16, 2.01, 1.99, 1.73, -0.14, -2.05, -2.37, -2.36], "images_eV": [0.0, 0.43, 0.57, 3.05, 3.55, 6.35, 2.83, 0.11, 0.0], "images_cell_moment_muB": [0, 0, 0, 0, 0, 0, 0, 0, 0]}, {"minimum_eV": 0.0, "height_A": -2.36, "nearest_neighbours_A": {"C": [2.29, 2.29]}}], "crosses_this_far_from_the_axis_A": 0.4}, "structures": {"about": "Cartesian positions in Å, from r²SCAN+rVV10, of the guest and of 24 of the sheet's atoms about its way.", "cell": [[14.728, 0.0, 0.0], [-7.364, 12.755, 0.0], [0.0, 0.0, 14.0]], "empty": ["C -0.31 -0.54 -0.22", "C 0.31 0.54 0.22", "C -1.68 2.41 0.21", "C -0.36 1.84 0.38", "C -1.77 3.87 0.25", "C 1.77 -3.87 -0.25", "C 0.36 -1.84 -0.38", "C 1.68 -2.41 -0.21", "C 1.77 0.61 0.38", "C 2.93 -0.25 0.21", "C 0.72 2.67 0.61", "C 1.95 1.96 0.61", "C 0.66 4.04 0.56", "C 2.92 -1.69 0.00", "C 4.24 0.40 0.25", "C 3.17 2.60 0.56", "C -4.24 -0.40 -0.25", "C -3.17 -2.60 -0.55", "C -2.93 0.25 -0.21", "C -1.77 -0.61 -0.38", "C -2.92 1.69 0.00", "C -0.66 -4.04 -0.55", "C -1.95 -1.96 -0.61", "C -0.72 -2.67 -0.61"], "landing_from_above": ["Sn -0.46 -0.79 2.27", "C -0.33 -0.58 -0.01", "C 0.30 0.53 0.55", "C -1.69 2.42 0.33", "C -0.36 1.84 0.56", "C -1.77 3.87 0.31", "C 1.77 -3.87 -0.22", "C 0.34 -1.85 -0.23", "C 1.69 -2.42 -0.10", "C 1.78 0.61 0.56", "C 2.94 -0.25 0.33", "C 0.73 2.69 0.67", "C 1.96 1.98 0.67", "C 0.67 4.06 0.53", "C 2.92 -1.69 0.11", "C 4.24 0.40 0.31", "C 3.18 2.61 0.53", "C -4.24 -0.40 -0.21", "C -3.17 -2.59 -0.64", "C -2.95 0.25 -0.10", "C -1.77 -0.63 -0.23", "C -2.92 1.68 0.11", "C -0.66 -4.04 -0.65", "C -1.95 -1.96 -0.65", "C -0.73 -2.67 -0.65"], "top_of_the_path": ["Sn -0.35 0.22 -0.92", "C 0.82 -1.17 -1.93", "C 1.54 -0.13 -2.33", "C -1.85 2.58 -0.41", "C -0.58 2.14 -0.84", "C -1.87 3.97 -0.10", "C 1.81 -3.92 -0.03", "C 0.55 -2.05 -0.88", "C 1.82 -2.56 -0.38", "C 2.10 0.57 -1.13", "C 3.07 -0.28 -0.48", "C 0.68 2.73 -0.67", "C 1.93 1.95 -0.72", "C 0.63 4.03 -0.17", "C 3.01 -1.76 -0.35", "C 4.26 0.39 -0.07", "C 3.07 2.56 -0.15", "C -4.36 -0.36 0.06", "C -3.16 -2.55 0.10", "C -3.15 0.32 -0.24", "C -2.09 -0.55 -0.52", "C -3.07 1.78 -0.24", "C -0.68 -3.95 0.00", "C -1.98 -1.92 -0.31", "C -0.73 -2.62 -0.43"]}, "run_times": ["relaxation with r²SCAN+rVV10 in our DFT code (2 atoms): 4 s on 8 vCPUs (AMD EPYC).", "starting structures, relaxed by the learned potential PET-MAD-S 1.6 (72 atoms): 119 s on 4 vCPUs (AMD EPYC).", "r²SCAN+rVV10 relaxations in our DFT code, with searches for lower electronic states, 11 runs (72 to 73 atoms): 77 to 258 s each on 16 vCPUs (AMD EPYC).", "a search for resting places and paths, by the learned potential PET-MAD-S 1.6 (73 atoms): 669 s on 8 vCPUs (Intel Xeon).", "r²SCAN+rVV10 climbing elastic band in our DFT code, with a search for lower electronic states at its top (73 atoms): 708 s on 16 vCPUs (AMD EPYC).", "single points in our DFT code, with searches for lower electronic states, by r²SCAN+rVV10, rev-vdW-DF2, RPBE, 4 runs (1 to 73 atoms): 168 to 635 s each on 16 vCPUs (AMD EPYC).", "HSE06+rVV10 single point in our DFT code, started from r²SCAN+rVV10's, with searches for lower electronic states, 3 runs (72 to 73 atoms): 24 to 31 s each on one H200.", "single points in our DFT code, with searches for lower electronic states, by r²SCAN+rVV10 (72 atoms): 179 s on 16 vCPUs (AMD EPYC).", "HSE06+rVV10 single point in our DFT code, started from r²SCAN+rVV10's, with searches for lower electronic states (1 atoms): 22 s on one H100.", "r²SCAN+rVV10 relaxation of the solid metal in our DFT code (2 atoms): 16 s on 8 vCPUs (AMD EPYC)."]}